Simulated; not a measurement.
{"formula": "Y5Ni2Se2", "space_group": "Cmce", "property": "electric field gradients and quadrupole couplings", "method": {"name": "r²SCAN", "program": "our DFT code", "known_error": "In our tests on 74 crystals, 83 quadrupole couplings of various elements lay typically 10% from the measured ones, and within 25% four times in five, though small ones can be far off."}, "notes": ["The gradients are for atoms at rest. Vzz is the tensor's principal value of largest size. A coupling is the size of eQVzz/h, for the isotope's tabulated quadrupole moment Q (Stone, IAEA, INDC(NDS)-0833, 2021). A site's number counts its element's sites in the structure's order.", "The gradient at Ni is less sure than the known error says. In our repeats of gradients over 0.3 × 10²¹ V/m² that passed our other checks, our DFT code's and VASP's sizes differed by over a quarter at 17 of 48 sites of Ni and 12 of 44 of Ir, against 4% of all others."], "caution": "Some of these results are doubtful; see the notes after them.", "values": {"sites": {"Y1": {"Vzz_1e21_V_per_m2": 6.59, "asymmetry": 0.17}, "Y2": {"Vzz_1e21_V_per_m2": 1.5, "asymmetry": 0.55}, "Ni": {"Vzz_1e21_V_per_m2": 4.54, "asymmetry": 0.42, "Vzz_axis": "at 89° to its shortest bond (to Ni)", "isotope": "61Ni", "quadrupole_coupling_size_MHz": 17.8, "highest_NQR_line_MHz": 9.16}, "Se": {"Vzz_1e21_V_per_m2": -2.61, "asymmetry": 0.81}}}, "structure": {"cell": {"a": 14.873, "b": 7.466, "c": 7.468}, "sites": [["Y", "4a", 0, 0, 0], ["Y", "16g", 0.1263, 0.1603, 0.3423], ["Ni", "8f", 0, 0.1322, 0.6306], ["Se", "8d", 0.2044, 0, 0]], "relaxed_in": "r²SCAN", "starting_structure": "a calculated one from the Alexandria database"}, "ground_state": {"method": "r²SCAN", "program": "our DFT code", "energy_above_hull_meV_per_atom": 76, "magnetic_order": "none"}, "notes_on_the_results": {"notes": ["By Löwdin's projections, Ni's d orbitals hold 8.83 electrons, and dxy + dx²−y² − (dxz + dyz)/2 − dz² is +0.02, with z along the axis of Vzz. These counts move charge from anions to cations, so they compare only between sites with like neighbours, and to about 0.03 electron. A positive imbalance makes Vzz more positive, but uneven p orbitals, which aren't counted, often outweigh it.", "At Y1, Y2 and Se, a coarser mesh of k-points may change the gradient by up to a quarter, or by 0.04 × 10²¹ V/m² where it is small.", "Where the asymmetry is near 1, Vzz's sign and axis say little."]}, "run_times": {"this_property": ["Our DFT code, r²SCAN single point with electric field gradients, 2 runs (18 atoms): 43 s (300 k-points) and 46 s (560 k-points) on 16 vCPUs (Intel Xeon).", "Our DFT code, r²SCAN single point (18 atoms, 300 k-points): 44 s on 16 vCPUs (Intel Xeon).", "Together these used 35 vCPU-minutes."]}}